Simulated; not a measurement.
{"formula": "Ca3Au", "space_group": "P2_1/m", "property": "Bader charges", "method": {"name": "r²SCAN, with Bader's analysis of the density", "program": "our DFT code", "known_error": "In our tests on over 100 crystals, our DFT code's and VASP's mean charges of an element differed by 0.01 e in the median, and by about 0.3 e at most, in perchlorates, where our DFT code's match a calculation with all the electrons."}, "notes": ["Sites are numbered by element in the order of the structure's list, and are given only where an element's atoms differ by 0.05 e or more.", "A Bader charge is not an oxidation state: in a salt it's usually smaller, and in an alloy it also counts how the atoms share the space.", "Our own script averages the atoms' charges, and gives any maximum of the density on a bond between two like atoms of a non-metal or metalloid to those atoms.", "Electrons between the atoms, as in an electride, count as an atom's unless the density has a maximum there.", "The values leave out spin–orbit coupling."], "values": {"mean_charges_e": {"Ca": 0.89, "Au": -2.68}, "charges_of_unlike_sites_e": {"Ca1": 0.91, "Ca2": 1.16, "Ca3": 0.61}, "mean_basin_volumes_Å3": {"Ca": 26.4, "Au": 56.0}}, "structure": {"cell": {"a": 7.807, "b": 4.096, "c": 8.571, "beta": 99.31}, "sites": [["Ca", "2e", 0.0883, 0.25, 0.315], ["Ca", "2e", 0.2921, 0.25, 0.9672], ["Ca", "2e", 0.6139, 0.25, 0.38], ["Au", "2e", 0.6419, 0.25, 0.7631]], "relaxed_in": "r²SCAN", "starting_structure": "a calculated one from the Alexandria database"}, "ground_state": {"method": "r²SCAN", "program": "our DFT code", "energy_above_hull_meV_per_atom": 38, "magnetic_order": "none"}, "notes_on_the_results": {"notes": ["The remaining notes are on the crystal's structure and ground state.", "Another structure of this formula, a measured one (COD 1510066) in space group Pnma, lies 36 meV per atom below the crystal."]}, "run_times": {"this_property": ["Our DFT code, r²SCAN single point with Bader charges (8 atoms, 336 k-points): 7 s on 16 vCPUs (Intel Xeon)."]}}